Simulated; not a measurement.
{"formula": "YCr2Si2", "space_group": "I4/mmm", "property": "altermagnetism and spin splitting", "method": {"name": "r²SCAN", "program": "dft", "known_error": "Its classing of a given order agreed with a second analysis for all 137 antiferromagnets in our tests, so it is as sure as the calculated order and structure."}, "notes": ["In the calculated order, spins are opposed in all of the Cr–Cr pairs at 2.82 Å and in none at 3.98 Å. The real crystal's pattern can be another.", "The remaining notes are on the crystal's structure and ground state.", "r²SCAN can give a metal moments that are too large, or that the real one lacks, and can choose the wrong order.", "r²SCAN's large moments on Cr made several metals' volumes over 5% too large in our tests."], "values": {"is_altermagnet": false, "largest_spin_moment_within_a_sphere_μB": 2.89}, "structure": {"cell": {"a": 3.981, "c": 10.702}, "sites": [["Y", "2a", 0, 0, 0], ["Cr", "4d", 0, 0.5, 0.25], ["Si", "4e", 0, 0, 0.3886]], "relaxed_in": "r²SCAN", "starting_structure": "a calculated one from the Materials Project"}, "ground_state": {"method": "r²SCAN", "program": "dft", "energy_above_hull_meV_per_atom": 0, "magnetic_order": "antiferromagnetic"}, "notes_on_the_results": {"notes": ["It isn't an altermagnet, since an inversion takes one spin's atoms to the other's, which makes the two spins' bands the same at every k-point. None of the orders that were searched is one."]}}